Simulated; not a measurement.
{"formula": "Rb4US5", "space_group": "I4", "property": "refractive index and optical absorption", "method": {"name": "r²SCAN with spin–orbit coupling, by independent particles, with the shift that would give HSE06's gap without the coupling, and without excitons, local fields or phonons", "program": "dft", "known_error": "In our tests it missed 15 measured gaps of compounds of Tl, Pb or Bi by 0.4 eV on average, mostly too low, and eight refractive indices were 4% too high."}, "notes": ["Each transition is smeared by 0.1 eV, which limits how well an onset is placed.", "The remaining notes are on the crystal's structure and ground state.", "The gap in r²SCAN+rVV10 is typically 20 to 30% too narrow, by our tests.", "With spin–orbit coupling a gap in r²SCAN+rVV10 is usually too narrow, so it needn't be nearer the real one than the gap without."], "caution": "Some of these results are doubtful; see the notes after them.", "values": {"refractive_index_at_long_wavelengths": 2.06, "electronic_permittivity": 4.25, "refractive_index_at_589_nm": 2.34, "refractive_index_at_589_nm_by_polarisation": {"across c": 2.41, "along c": 2.18}, "birefringence_at_long_wavelengths": 0.119, "birefringence_at_589_nm": 0.233, "abbe_number": null, "onset_of_direct_absorption_at_1_per_μm_eV": 2.15, "onset_above_band_gap_eV": 0.16, "onset_of_direct_absorption_at_10_per_μm_eV": 2.8, "direct_absorption_at_589_nm_per_μm": 0, "efficiency_of_an_ideal_solar_cell_0.5_μm_thick_by_direct_absorption_percent": 16.7}, "structure": {"cell": {"a": 9.97, "c": 6.416}, "sites": [["Rb", "8c", 0.0864, 0.3063, 0], ["U", "2a", 0, 0, 0.4707], ["S", "2a", 0, 0, 0.0785], ["S", "8c", 0.0838, 0.2371, 0.502]], "relaxed_in": "r²SCAN+rVV10", "starting_structure": "a calculated one from the Open Quantum Materials Database"}, "ground_state": {"method": "r²SCAN+rVV10", "program": "dft", "energy_above_hull_meV_per_atom": 61, "magnetic_order": "none"}, "notes_on_the_results": {"notes": ["Every transition is moved up by 1.16 eV, which without the coupling would make the least direct gap 2.31 eV, as in HSE06. The coupling narrows r²SCAN's least direct gap by 0.17 eV, to 0.99 eV, which the shift makes 2.15 eV. It narrows r²SCAN's band gap by 0.22 eV, and the same change turns the 2.21 eV in HSE06 into 1.99 eV.", "Some polarisation reaches 1 per μm at 2.15 eV, and at 2.47 eV all of them do, a spread of 0.33 eV. By axis, it is first reached at 2.15 eV across c and 2.47 eV along c. In between, the strongest absorption falls back to 1.5 per μm, at 2.47 eV.", "Up to 9 eV, the mean ε₂, smoothed by 0.1 eV, has 6 peaks, of which the lowest in energy and the most prominent are 2.3 at 2.9 eV, 3.9 at 3.7 eV, 2.4 at 5.2 eV and 4.4 at 5.9 eV.", "The mean index rises by 0.1915 from 656 to 486 nm, for an Abbe number of 7.0, which doesn't count, since the crystal absorbs at or near those wavelengths.", "Sunlight (AM1.5G) offers 14.8 mA/cm² above the band gap of 1.99 eV, of which a film 500 nm thick on a mirror, with no reflection at its front, absorbs 10.8 by direct transitions. With only the radiative loss of a perfect absorber with that gap, a film's efficiency would be 16.7%. That is as uncertain as the absorption near the edge.", "Without the coupling, by the same functional and shift, absorption would reach 1 per μm at 2.45 eV, which is 0.24 eV above its band gap of 2.21 eV; the spread between polarisations would be 0.11 eV; the index at 589 nm would be 2.25; a film's efficiency would be 12.3%.", "With an empty 5f shell, the real absorption can begin far under HSE06's gap. UO₃'s begins about 1 eV under it (Wei et al., Chem. Sci. 16, 6744, 2025), and uranyl salts absorb from 2.5 eV (Skrodzki et al., Sci. Rep. 8, 11629, 2018), though our HSE06 gives UO₂F₂ a gap of 5.0 eV. The shift exceeds the unshifted direct gap with the coupling, so the strength of the absorption near the edge is uncertain. r²SCAN misplaces the f levels of uranium, so the transitions from or to them are unreliable.", "HSE06's own gap with the coupling is 1.81 eV, where this spectrum takes 1.99."]}, "run_times": {"this_property": ["r²SCAN single point, 2 runs (10 atoms): 20 s (32 k-points) and 28 s (160 k-points) on 4 vCPUs (Intel Xeon).", "r²SCAN single point with band energies, 2 runs (10 atoms, 32 k-points): 13 s (bands at 11 k-points) and 26 s (bands at 45 k-points) on 4 vCPUs (Intel Xeon).", "HSE06 single point with band energies (10 atoms, 45 k-points, bands at 4 k-points): 2.2 min on 16 vCPUs (Intel Xeon).", "r²SCAN+SOC single point with band energies (10 atoms, 32 k-points, with a search for the band edges over many further k-points): 10 s on 16 vCPUs (Intel Xeon).", "r²SCAN+SOC single point with independent-particle optics (10 atoms, 5×5×5 k-mesh, 15×15×15 k-mesh for the optics, 136 empty bands): 27 min on 32 vCPUs (Intel Xeon).", "r²SCAN single point with independent-particle optics (10 atoms, 5×5×5 k-mesh, 15×15×15 k-mesh for the optics, 108 bands): 60 s on 16 vCPUs (AMD EPYC).", "r²SCAN single point with independent-particle optics (10 atoms, 48 k-points, 12-point k-mesh for the optics, 108 bands, k·p interpolation between the k-points): 83 s on 4 vCPUs (Intel Xeon).", "Together these used 15 vCPU-hours."]}}